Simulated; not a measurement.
{"formula": "CaTe2O5", "space_group": "P2_1/c", "property": "the electronic and static permittivities, Born charges and optical vibrations at Γ", "method": {"name": "the dielectric response, starting from the crystal as relaxed in r²SCAN+rVV10", "program": "our DFT code", "run_in": "r²SCAN+rVV10", "as_run": ["Our DFT code calculated the response to a field by perturbation theory in r²SCAN, and the vibrations at Γ from displacements in r²SCAN+rVV10, for the relaxed crystal."], "by_quantity": ["birefringence: r²SCAN, of the electrons alone, at long wavelengths; in size", "electronic permittivity: r²SCAN", "refractive index: r²SCAN, of the electrons alone, at long wavelengths"], "in_general": "Perturbation theory gives the electronic permittivity and, except in most magnets, the Born charges. Where it can't take the ground state's functional, another stands in. Harmonic vibrations give the ions' part. Against measurements, r²SCAN's electronic permittivity was typically 5% off (HSE06's 2%), at worst 31% high or 66% low, and the top frequency 3%. Across 120 crystals, r²SCAN's static permittivity was typically 4% off below 20, and 21% above. Our DFT code gives the electrons' response and force constants. A repeat uses VASP. Our own scripts take slopes where runs give only forces or Berry phases, impose symmetry and sum rules, find the modes, and apply Gonze and Lee's formulas."}, "notes": ["Our DFT code calculated the response to a field by perturbation theory in r²SCAN, and the vibrations at Γ from displacements in r²SCAN+rVV10, for the relaxed crystal."], "values": {"electronic_permittivity": "3.66 (in r²SCAN)", "static_permittivity": 12.6, "refractive_index": "1.912 (in r²SCAN)", "birefringence": "0.163 (in r²SCAN)", "lowest_optical_vibration_at_Γ_in_cm⁻¹": 57, "highest_vibration_at_Γ_without_the_longitudinal_shift_in_cm⁻¹": 800, "highest_vibration_at_Γ_with_the_longitudinal_shift_in_cm⁻¹": 801}, "structure": {"cell": {"a": 9.366, "b": 5.649, "c": 11.037, "beta": 115.16}, "sites": [["Ca", "4e", 0.0196, 0.2031, 0.1392], ["Te", "4e", 0.266, 0.6802, 0.2251], ["Te", "4e", 0.3499, 0.1491, 0.4912], ["O", "4e", 0.1168, 0.6454, 0.5883], ["O", "4e", 0.146, 0.5053, 0.2919], ["O", "4e", 0.2017, 0.522, 0.8471], ["O", "4e", 0.2279, 0.0941, 0.6014], ["O", "4e", 0.4796, 0.6075, 0.0924]], "relaxed_in": "r²SCAN+rVV10", "starting_structure": "a measured one from the Crystallography Open Database"}, "notes_on_the_results": {"notes": ["Electronic permittivity ε∞, with the ions held: 3.41 along b, and from 3.53 to 4.04 in the plane of a and c, with a mean of 3.66. Well below the gap and above the vibrations, the mean gives a refractive index of 1.912, and the birefringence is 0.163.", "Born charges in e, as means over directions, with their range over an element's sites: Ca +2.65, Te +3.57 to +3.60, O −2.24 to −1.79.", "Static permittivity, with the ions free and the cell held: 10.2 along b, and from 8.67 to 19.0 in the plane of a and c, with a mean of 12.6. Of the 8.95 that the ions add to the mean, 1.58 comes from the vibration at 65 cm⁻¹ (kinetic energy 74% Te and 17% O) and 0.73 from that at 265 cm⁻¹ (59% Ca, 23% O and 18% Te). The lowest vibration that adds 0.1 or more is at 60 cm⁻¹ (87% Te and 11% O), and adds 0.24. The polar vibrations' mean frequency, weighted by what each adds and taken over inverse squares, is 112 cm⁻¹.", "Optical vibrations at Γ, without the longitudinal shift, run from 57 to 800 cm⁻¹, and number 93. The lowest one's kinetic energy is 75% Te and 15% O, and the highest one's 92% O. With the field that a long polar wave brings, the highest frequency in any direction is 801 cm⁻¹."]}, "run_times": {"this_calculation": ["Our DFT code, r²SCAN+rVV10 finite-difference Γ-point phonons with their ground state (32 atoms, 24 k-points): 5.5 min on 16 vCPUs (AMD EPYC).", "Our DFT code, r²SCAN DFPT permittivity and Born charges with their ground state (32 atoms, 24 k-points, further k-points of its own for the field's response): 41 s on 16 vCPUs (Intel Xeon).", "Together these used 1.7 vCPU-hours."]}}